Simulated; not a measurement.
{"formula": "Na2CrVN4", "space_group": "I-4", "property": "relaxed structure and formation energy", "method": {"name": "r²SCAN", "program": "dft", "known_error": "On magnetic metals in our tests, it missed measured formation enthalpies by 0.08 eV per atom and volumes by 2% on average. Its competing phases and elements may have used any of our builds. Put on one zero, their energies agreed within 0.13 meV per atom in nine of ten, but about one magnetic run in fifty ended in another state."}, "notes": ["A learned potential took the relaxation's first steps, and DFT finished it. No distortion of lower symmetry was looked for, except any that an order of spins or orbitals brings, so the crystal may be unstable against one.", "The hull is built from a list of measured and predicted phases of these elements, in the same method. Most of those were relaxed by a learned potential and then loosely by DFT, which in a few left the potential's cell as it was.", "In our tests the cohesive energies of 22 transition metals missed by 0.4 eV per atom on average, and a compound carries its elements' errors in proportion.", "The states at the Fermi level are averaged over about 0.1 eV.", "A label such as Na1 counts that element's sites, in the structure's order.", "Our list of phases has no other structure of this formula, so none was compared.", "r²SCAN can give a metal moments that are too large, or that the real one lacks, and can choose the wrong order."], "caution": "Some of these results are doubtful; see the notes after them.", "values": {"formation_energy_eV_per_atom": -0.677, "energy_above_hull_meV_per_atom": 64, "cohesive_energy_eV_per_atom": 4.36, "band_gap_eV": 0.0, "states_at_fermi_level_per_eV_per_atom": 0.19, "unenhanced_sommerfeld_coefficient_mJ_per_K2_per_mol_of_atoms": 0.45, "density_g_per_cm3": 3.19, "volume_Å3_per_atom": 13.34, "magnetic_order": "ferromagnetic", "kind_of_order_is_decided_in_this_method": true, "net_moment_μB_per_formula_unit": 1.0, "dimensions_of_bonding": 3, "is_polar": false, "nearest_neighbours_Å": {"Cr–N": 1.76, "V–N": 1.8, "Na–N": 2.46}, "neighbours": {"Na1": "4 N at 2.48 Å [NaN₄, with angles of 100 and 132°]", "Na2": "4 N at 2.46 Å [NaN₄, with angles of 100 and 131°]", "Cr": "4 N at 1.76 Å [CrN₄ tetrahedron]", "V": "4 N at 1.80 Å [VN₄ tetrahedron]", "N": "1 Cr at 1.76 Å, 1 V at 1.80 Å (Cr–N–V 133°) and 2 Na at 2.46 and 2.48 Å"}, "shortest_distances_of_other_pairs_Å": {"Na–Na": 3.27, "Na–Cr": 3.27, "Na–V": 3.27, "Cr–V": 3.27}, "lowest_mixture_of_other_formulas": [{"formula": "NaVN2", "space_group": "Pna2_1", "share_of_atoms": 0.5, "formation_energy_eV_per_atom": -0.915, "structure_is_from": "our own calculations"}, {"formula": "Na4Cr2N5", "space_group": "P2_1/c", "share_of_atoms": 0.344, "formation_energy_eV_per_atom": -0.51, "structure_is_from": "our own calculations"}, {"formula": "CrN", "space_group": "Fm-3m", "share_of_atoms": 0.125, "formation_energy_eV_per_atom": -0.862, "structure_is_from": "the Materials Project"}, {"formula": "N2", "space_group": "Pa-3", "share_of_atoms": 0.031, "formation_energy_eV_per_atom": -0.016, "structure_is_from": "the Materials Project"}], "energy_above_that_mixture_meV_per_atom": 64}, "structure": {"cell": {"a": 5.111, "c": 8.169}, "sites": [["Na", "2a", 0, 0, 0], ["Na", "2c", 0, 0.5, 0.25], ["Cr", "2b", 0, 0, 0.5], ["V", "2d", 0, 0.5, 0.75], ["N", "8g", 0.1378, 0.2452, 0.624]], "relaxed_in": "r²SCAN", "before_relaxation": {"source": "a calculated one from the Open Quantum Materials Database", "space_group": "I-4", "cell": {"a": 5.098, "c": 8.191}, "sites": [["Na", "2a", 0, 0, 0], ["Na", "2c", 0, 0.5, 0.25], ["Cr", "2b", 0, 0, 0.5], ["V", "2d", 0, 0.5, 0.75], ["N", "8g", 0.1435, 0.2453, 0.6236]]}}, "notes_on_the_results": {"notes": ["Through its 4 N, each Na shares corners with 4 Na (Na–N–Na 83°), 4 Cr and 4 V. Through its 4 N, Cr shares corners with 8 Na and 4 V. Through its 4 N, V shares corners with 8 Na and 4 Cr.", "The formation energy is relative to bcc Na, antiferromagnetic bcc Cr, bcc V and N₂ molecules.", "The Cr and V ions lie on a symmetry axis and, by a rough count from the net moment, may have their d level partly filled, and no run started from a Jahn–Teller distortion that alternates from ion to ion. So r²SCAN could have missed a gap that needs such a distortion, or an order of the orbitals or charges.", "It has no gap, as the valence and conduction bands overlap, by at least 0.22 eV.", "Its bands, in r²SCAN, touch or overlap only slightly, and that functional can close a real gap."]}, "run_times": {"relaxation_and_ground_state": ["The learned potential PET-OMat, first guess at the structure, which DFT may not use (8 atoms): 8 s on 4 vCPUs (AMD EPYC).", "r²SCAN single point, 8 runs (8 atoms): from 13 s (300 k-points, light settings) to 29 s (8×8×8 k-mesh, spin-polarised, light settings) on 4 vCPUs (Intel Xeon), summing to 2.8 min.", "r²SCAN single point, 13 runs (spin-polarised): from 9 s (16 atoms, 256 k-points, light settings) to 1.9 min (16 atoms, 450 k-points) on 16 vCPUs, summing to 8.0 min.", "r²SCAN relaxation, 3 runs (spin-polarised): from 29 s (8 atoms, 400 k-points, 5 steps) to 64 s (16 atoms, 192 k-points, 5 steps) on 16 vCPUs (Intel Xeon), summing to 2.6 min.", "r²SCAN single point with band energies, 6 runs (8 atoms, 800 k-points, spin-polarised): from 5 s (bands at 9 k-points) to 33 s (bands at 289 k-points) on 16 vCPUs, summing to 1.9 min.", "Together these used 3.5 vCPU-hours."]}}